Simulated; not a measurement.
{"formula": "Ba3Ni2Sb4", "space_group": "C2/m", "property": "plasma frequency and Fermi velocity", "method": {"name": "r²SCAN+rVV10", "program": "The DFT code and BoltzTraP2 26.3.1", "known_error": "In our tests on 28 metals, its plasma frequencies missed the measured ones by 13% in the median and were mostly too high, most of all in the magnets Fe and FeSn, at 1.7 and 2.6 times the measured."}, "notes": ["BoltzTraP2 interpolated the bands from 516 irreducible k-points. The sums over the Fermi surface are at 300 K, without spin–orbit coupling. The plasma frequency is Drude's, unscreened. All electrons are taken to have one mean free path λ, which isn't calculated. Correlations that make electrons heavier are left out."], "structure": {"cell": {"a": 17.739, "b": 4.534, "c": 7.761, "beta": 114.23}, "sites": [["Ba", "2a", 0, 0, 0], ["Ba", "4i", 0.1468, 0, 0.5945], ["Ni", "4i", 0.3355, 0, 0.0438], ["Sb", "4i", 0.207, 0, 0.1161], ["Sb", "4i", 0.48, 0, 0.3039]], "relaxed_in": "r²SCAN+rVV10", "starting_structure": "a calculated one from the Alexandria database"}, "values": {"plasma_frequency_eV": 2.73, "rms_fermi_velocity_1e5_m_per_s": 4.28, "resistivity_times_mean_free_path_1e-16_ohm_m2": 29.5, "lowest_plasma_frequency_eV": 1.1, "highest_plasma_frequency_eV": 3.86, "resistivity_times_mean_free_path_along_best_axis_1e-16_ohm_m2": 14.8, "resistivity_times_mean_free_path_along_worst_axis_1e-16_ohm_m2": 150}, "ground_state": {"method": "r²SCAN+rVV10", "program": "dft", "energy_above_hull_meV_per_atom": 114, "magnetic_order": "none"}, "notes_on_the_results": {"notes": ["The plasma frequency is 3.86 eV along b, 2.51 at 22° from [101] and 1.10 at 23° from [10−1], with a root mean square of 2.73. On their own k-mesh, these sums have 0.49 states per eV and atom at the Fermi level.", "The resistivity times λ is 14.8 × 10⁻¹⁶ Ω m² along b, 36.1 at 22° from [101] and 150 at 23° from [10−1], with a harmonic mean of 29.5."]}, "run_times": {"this_property": ["r²SCAN+rVV10 single point with band energies, 5 runs (9 atoms, 160 k-points): from 8 s (bands at 72 k-points) to 36 s (bands at 516 k-points) on 16 vCPUs, summing to 1.7 min.", "BoltzTraP2, band interpolation and Boltzmann transport, 3 runs (9 atoms, 5 bands): from 3 s (221 irreducible k-points) to 6 s (516 irreducible k-points) on 4 vCPUs (Intel Xeon), summing to 14 s.", "Together these used 28 vCPU-minutes."]}}